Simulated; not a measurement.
{"formula": "NbW2Mo5", "space_group": "I4/mmm", "property": "relaxed structure and formation energy", "method": {"name": "r²SCAN", "program": "dft", "known_error": "On alloys and other crystals with few anions or none in our tests, it missed measured formation enthalpies by 0.05 eV per atom and volumes by 1.5% on average. Its competing phases and elements may have used any of our builds. Put on one zero, their energies agreed within 0.13 meV per atom in nine of ten, but about one magnetic run in fifty ended in another state."}, "notes": ["A learned potential took the relaxation's first steps, and DFT finished it. No distortion of lower symmetry was looked for, except any that an order of spins or orbitals brings, so the crystal may be unstable against one.", "The values with spin–orbit coupling rest on a further run, with no atom moved. All the others leave it out.", "The hull is built from a list of measured and predicted phases of these elements, in the same method. Most of those were relaxed by a learned potential and then loosely by DFT, which in a few left the potential's cell as it was.", "In our tests the cohesive energies of 22 transition metals missed by 0.4 eV per atom on average, and a compound carries its elements' errors in proportion.", "The states at the Fermi level are averaged over about 0.1 eV.", "A label such as Mo1 counts that element's sites, in the structure's order.", "The formation energy is relative to bcc Nb, bcc W and bcc Mo.", "Our list of phases has no other structure of this formula, so none was compared."], "structure": {"cell": {"a": 6.347, "c": 6.339}, "sites": [["Nb", "2a", 0, 0, 0], ["W", "4c", 0, 0.5, 0], ["Mo", "2b", 0, 0, 0.5], ["Mo", "8f", 0.25, 0.25, 0.25]], "relaxed_in": "r²SCAN", "before_relaxation": {"source": "a calculated one from the Alexandria database", "space_group": "I4/mmm", "cell": {"a": 6.37, "c": 6.38}, "sites": [["Nb", "2a", 0, 0, 0], ["W", "4c", 0, 0.5, 0], ["Mo", "2b", 0, 0, 0.5], ["Mo", "8f", 0.25, 0.25, 0.25]]}}, "values": {"formation_energy_eV_per_atom": -0.053, "energy_above_hull_meV_per_atom": 4, "cohesive_energy_eV_per_atom": 6.37, "band_gap_eV": 0.0, "states_at_fermi_level_per_eV_per_atom": 0.48, "unenhanced_sommerfeld_coefficient_mJ_per_K2_per_mol_of_atoms": 1.13, "density_g_per_cm3": 12.23, "volume_Å3_per_atom": 15.96, "magnetic_order": "none", "formation_energy_with_spin_orbit_eV_per_atom": -0.048, "band_gap_with_spin_orbit_eV": 0.0, "states_at_fermi_level_with_spin_orbit_per_eV_per_atom": 0.47, "dimensions_of_bonding": 3, "is_polar": false, "nearest_neighbours_Å": {"Mo–Mo": 2.75, "Nb–Mo": 2.75, "W–Mo": 2.75}, "neighbours": {"Nb": "10 Mo (8 at 2.75 and 2 at 3.17 Å) and 4 W at 3.17 Å", "W": "10 Mo (8 at 2.75 and 2 at 3.17 Å), 2 W at 3.17 Å and 2 Nb at 3.17 Å", "Mo1": "8 Mo at 2.75 Å, 2 Nb at 3.17 Å and 4 W at 3.17 Å", "Mo2": "2 Nb at 2.75 Å, 4 W at 2.75 Å and 8 Mo (2 at 2.75 and 6 at 3.17 Å)"}, "lowest_mixture_of_other_formulas": [{"formula": "NbW5Mo6", "space_group": "Immm", "share_of_atoms": 0.429, "formation_energy_eV_per_atom": -0.044, "structure_is_from": "Alexandria"}, {"formula": "NbMo15", "space_group": "Pm-3m", "share_of_atoms": 0.286, "formation_energy_eV_per_atom": -0.026, "structure_is_by_analogy": true}, {"formula": "NbWMo2", "space_group": "Fm-3m", "share_of_atoms": 0.286, "formation_energy_eV_per_atom": -0.107, "structure_is_from": "OQMD"}], "energy_above_that_mixture_meV_per_atom": 4}, "notes_on_the_results": {"notes": ["The relaxed crystal is itself among the listed phases, one from Alexandria.", "No lower state came from starting with parallel spins."]}, "run_times": {"relaxation_and_ground_state": ["The learned potential PET-MAD, first guess at the structure, which DFT may not use (8 atoms): 13 s on 4 vCPUs (Intel Xeon).", "r²SCAN single point, 5 runs (8 atoms): from 9 s (256 k-points, light settings) to 14 s (256 k-points, spin-polarised, light settings) on 4 vCPUs (AMD EPYC), summing to 57 s.", "r²SCAN relaxation (8 atoms, 7×7×7 k-mesh, 4 steps): 14 s on 4 vCPUs (AMD EPYC).", "r²SCAN single point with band energies (8 atoms, 7×7×7 k-mesh, bands at 163 k-points): 22 s on 4 vCPUs (AMD EPYC).", "r²SCAN single point with density of states (8 atoms, 6×6×6 k-mesh, 12×12×12 k-mesh for the density of states): 21 s on 4 vCPUs (AMD EPYC).", "r²SCAN+SOC single point with density of states (8 atoms, 6×6×6 k-mesh, 12×12×12 k-mesh for the density of states): 20 s on 16 vCPUs (AMD EPYC).", "Together these used 14 vCPU-minutes."]}}